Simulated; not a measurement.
{"material": "Al₀.₃₇₅Ga₀.₆₂₅N/Al₀.₆₈₇₅Ga₀.₃₁₂₅N on AlN(0001)", "family": "junctions of wurtzite nitrides and oxides", "design": {"substrate": "AlN", "face": "0001", "first": "Al0.375Ga0.625N", "second": "Al0.6875Ga0.3125N"}, "junction": "Al₀.₃₇₅Ga₀.₆₂₅N/Al₀.₆₈₇₅Ga₀.₃₁₂₅N on AlN(0001)", "substrate": "AlN", "face": "0001", "method": "VASP. Each layer is strained to the substrate's lattice and relaxed in r²SCAN+rVV10. Its band edges are HSE06's, plus the shift that spin–orbit coupling gives the valence edge in r²SCAN. A superlattice of the two, relaxed in r²SCAN, lines them up. An alloy's conduction edge is the centre of its lowest unfolded valley.", "check_against_measurements": {"summary": "Against ten measured wurtzite junctions, all with GaN or ZnO as one side, changes in the barrier for holes were worse than predicting none. That comes from ScAlN on GaN, which missed a second-hand value (Jin et al., 2020, as quoted by Lonergan et al., 2026) by 0.79 eV. Our DFT code gives the same barrier within 0.01, and the cause is unchecked. Scandium was left out of these rules after that was seen. The other nine missed by 0.07 on average, where their measured barriers average only 0.11 and none is over 0.25, so they miss the bar too. Of four barriers for electrons, two came out at about half the measured value, and one at over twice it. Larger barriers are unchecked, and the gaps weren't scored.", "properties": {"barrier for electrons": {"bar": "missed, with only four measured junctions against the six needed, which were 0.18 eV off on barriers that average 0.33", "least_change_taken_as_resolved": "0.35 eV"}, "barrier for holes": {"bar": "missed, with an error in a change of 0.25 eV, or 0.09 without one junction with scandium, where predicting no change has 0.17 and the bar is half of that", "least_change_taken_as_resolved": "0.35 eV"}}, "failed": {"barrier for holes, counting one junction with scandium, which was then left out of the family": "an error in a change of 0.25 eV, against a bar of 0.09 and 0.17 for predicting no change"}}, "limits": "The atoms are at rest and the interfaces abrupt. Each layer is taken as coherent and uniform, whether or not it could be grown so. This method's gaps are mostly too small, by up to about 0.3 eV in cubic III–V compounds, 0.5 in cubic II–VI ones and 0.9 in ZnO, so it can close a narrow gap that is really open. On this polar face the layers' polarisation gives them fields. The barriers are the steps at the interfaces, without those. An alloy's small cell can split its top valence bands without any strain, which lifts its valence edge. The small cell also mixes the valleys, so the conduction edge can lie 0.3 eV above the cell's lowest level, and is then uncertain by about 0.1. The line-up is the mean over two cuts of the alloy's cell, of which the first is shown.", "definition": "A barrier is the step in energy that a carrier meets in passing from the first layer into the second, as the mean of the superlattice's two interfaces. For electrons it is the second layer's conduction edge less the first's, and for holes the first layer's valence edge less the second's.", "barriers_eV": {"HSE06": {"electrons": 0.419, "holes": 0.245}, "HSE06 with spin–orbit coupling": {"electrons": 0.419, "holes": 0.245}}, "alignment_as_calculated": "of type I, with both carriers in the first layer, though its smaller barrier is near enough to zero for the method's error to change the type", "fields_along_0001_in_the_superlattices_layers_MV_per_cm": [-1.9, 1.8], "first_layer": {"material": "Al0.375Ga0.625N", "cell": "one special quasirandom structure of 32 atoms", "unstrained_a_by_Vegards_law_A": 3.152, "mean_strain_in_plane_percent": -1.59, "strain_along_growth_axis_percent": 0.94, "mean_tensile_stress_in_plane_GPa": -7.6, "mean_bond_lengths_A": {"Al–N": 1.88, "Ga–N": 1.929}, "band_gap_eV": {"HSE06": 4.134, "HSE06 with spin–orbit coupling": 4.133}, "HSE06_valleys_above_conduction_edge_eV": {"Γ": [0.0], "U": [1.5, 1.5, 1.51], "K": [1.95], "M": [2.58, 2.58, 2.59]}, "r2SCAN_splitting_of_top_two_valence_bands_by_strain_and_the_cells_low_symmetry_eV": 0.017, "structure_before_relaxing": {"cell_A": [[6.204, 0.0, 0.0], [-3.102, 5.373, 0.0], [0.0, 0.0, 10.302]], "symbols": ["Al", "N", "Ga", "N", "Ga", "N", "Al", "N", "Ga", "N", "Al", "N", "Ga", "N", "Ga", "N", "Ga", "N", "Ga", "N", "Ga", "N", "Al", "N", "Ga", "N", "Ga", "N", "Al", "N", "Al", "N"], "positions_A": [[-0.0, 1.791, 1.288], [-0.0, 1.791, 3.219], [1.551, 0.895, 3.863], [1.551, 0.895, 0.644], [-0.0, 1.791, 6.439], [-0.0, 1.791, 8.371], [1.551, 0.895, 9.015], [1.551, 0.895, 5.795], [-1.551, 4.477, 1.288], [-1.551, 4.477, 3.219], [-0.0, 3.582, 3.863], [-0.0, 3.582, 0.644], [-1.551, 4.477, 6.439], [-1.551, 4.477, 8.371], [-0.0, 3.582, 9.015], [-0.0, 3.582, 5.795], [3.102, 1.791, 1.288], [3.102, 1.791, 3.219], [4.653, 0.895, 3.863], [4.653, 0.895, 0.644], [3.102, 1.791, 6.439], [3.102, 1.791, 8.371], [4.653, 0.895, 9.015], [4.653, 0.895, 5.795], [1.551, 4.477, 1.288], [1.551, 4.477, 3.219], [3.102, 3.582, 3.863], [3.102, 3.582, 0.644], [1.551, 4.477, 6.439], [1.551, 4.477, 8.371], [3.102, 3.582, 9.015], [3.102, 3.582, 5.795]]}, "structure_after_relaxing": {"cell_A": [[6.204, 0.0, 0.0], [-3.102, 5.373, 0.0], [0.0, 0.0, 10.3]], "symbols": ["Al", "N", "Ga", "N", "Ga", "N", "Al", "N", "Ga", "N", "Al", "N", "Ga", "N", "Ga", "N", "Ga", "N", "Ga", "N", "Ga", "N", "Al", "N", "Ga", "N", "Ga", "N", "Al", "N", "Al", "N"], "positions_A": [[-0.002, 1.787, 1.276], [-0.003, 1.83, 3.174], [1.545, 0.9, 3.856], [1.513, 0.913, 0.612], [-0.001, 1.796, 6.455], [0.001, 1.753, 8.398], [1.548, 0.896, 9.023], [1.553, 0.899, 5.792], [-1.556, 4.478, 1.284], [-1.52, 4.456, 3.233], [0.002, 3.575, 3.859], [0.002, 3.544, 0.656], [-1.544, 4.475, 6.453], [-1.58, 4.498, 8.402], [0.006, 3.583, 9.019], [0.035, 3.598, 5.761], [3.104, 1.792, 1.258], [3.105, 1.794, 3.199], [4.658, 0.897, 3.867], [4.69, 0.911, 0.602], [3.104, 1.788, 6.479], [3.101, 1.787, 8.437], [4.657, 0.889, 9.01], [4.652, 0.859, 5.815], [1.554, 4.48, 1.285], [1.519, 4.459, 3.228], [3.099, 3.582, 3.881], [3.099, 3.588, 0.578], [1.545, 4.476, 6.447], [1.58, 4.498, 8.344], [3.096, 3.587, 8.996], [3.069, 3.597, 5.827]]}}, "second_layer": {"material": "Al0.6875Ga0.3125N", "cell": "one special quasirandom structure of 32 atoms", "unstrained_a_by_Vegards_law_A": 3.127, "mean_strain_in_plane_percent": -0.8, "strain_along_growth_axis_percent": 0.57, "mean_tensile_stress_in_plane_GPa": -3.7, "mean_bond_lengths_A": {"Al–N": 1.884, "Ga–N": 1.934}, "band_gap_eV": {"HSE06": 4.799, "HSE06 with spin–orbit coupling": 4.797}, "HSE06_valleys_above_conduction_edge_eV": {"Γ": [0.0], "U": [1.1, 1.11, 1.1], "K": [1.39], "M": [1.96, 2.02, 1.96]}, "r2SCAN_splitting_of_top_two_valence_bands_by_strain_and_the_cells_low_symmetry_eV": 0.019, "structure_before_relaxing": {"cell_A": [[6.204, 0.0, 0.0], [-3.102, 5.373, 0.0], [0.0, 0.0, 10.121]], "symbols": ["Al", "N", "Al", "N", "Al", "N", "Ga", "N", "Al", "N", "Al", "N", "Al", "N", "Ga", "N", "Al", "N", "Ga", "N", "Al", "N", "Ga", "N", "Ga", "N", "Al", "N", "Al", "N", "Al", "N"], "positions_A": [[-0.0, 1.791, 1.265], [-0.0, 1.791, 3.163], [1.551, 0.895, 3.795], [1.551, 0.895, 0.633], [-0.0, 1.791, 6.325], [-0.0, 1.791, 8.223], [1.551, 0.895, 8.856], [1.551, 0.895, 5.693], [-1.551, 4.477, 1.265], [-1.551, 4.477, 3.163], [-0.0, 3.582, 3.795], [-0.0, 3.582, 0.633], [-1.551, 4.477, 6.325], [-1.551, 4.477, 8.223], [-0.0, 3.582, 8.856], [-0.0, 3.582, 5.693], [3.102, 1.791, 1.265], [3.102, 1.791, 3.163], [4.653, 0.895, 3.795], [4.653, 0.895, 0.633], [3.102, 1.791, 6.325], [3.102, 1.791, 8.223], [4.653, 0.895, 8.856], [4.653, 0.895, 5.693], [1.551, 4.477, 1.265], [1.551, 4.477, 3.163], [3.102, 3.582, 3.795], [3.102, 3.582, 0.633], [1.551, 4.477, 6.325], [1.551, 4.477, 8.223], [3.102, 3.582, 8.856], [3.102, 3.582, 5.693]]}, "structure_after_relaxing": {"cell_A": [[6.204, 0.0, 0.0], [-3.102, 5.373, 0.0], [0.0, 0.0, 10.129]], "symbols": ["Al", "N", "Al", "N", "Al", "N", "Ga", "N", "Al", "N", "Al", "N", "Al", "N", "Ga", "N", "Al", "N", "Ga", "N", "Al", "N", "Ga", "N", "Ga", "N", "Al", "N", "Al", "N", "Al", "N"], "positions_A": [[0.004, 1.792, 1.281], [0.033, 1.812, 3.172], [1.553, 0.895, 3.788], [1.551, 0.893, 0.696], [0.008, 1.793, 6.298], [0.006, 1.79, 8.177], [1.551, 0.892, 8.864], [1.554, 0.895, 5.687], [-1.556, 4.474, 1.279], [-1.554, 4.476, 3.183], [-0.007, 3.581, 3.801], [-0.036, 3.563, 0.673], [-1.554, 4.478, 6.296], [-1.586, 4.461, 8.188], [-0.005, 3.582, 8.852], [-0.002, 3.583, 5.697], [3.099, 1.799, 1.268], [3.068, 1.815, 3.16], [4.65, 0.903, 3.81], [4.655, 0.934, 0.679], [3.094, 1.796, 6.312], [3.096, 1.83, 8.2], [4.653, 0.898, 8.85], [4.65, 0.896, 5.758], [1.558, 4.471, 1.275], [1.553, 4.438, 3.221], [3.108, 3.579, 3.804], [3.141, 3.563, 0.614], [1.553, 4.468, 6.309], [1.584, 4.455, 8.205], [3.106, 3.581, 8.846], [3.104, 3.58, 5.693]]}}, "superlattice_before_relaxing": {"cell_A": [[6.204, 0.0, 0.0], [-3.102, 5.373, 0.0], [0.0, 0.0, 30.644]], "symbols": ["Al", "N", "Ga", "N", "Ga", "N", "Al", "N", "Ga", "N", "Al", "N", "Ga", "N", "Ga", "N", "Ga", "N", "Ga", "N", "Ga", "N", "Al", "N", "Ga", "N", "Ga", "N", "Al", "N", "Al", "N", "Al", "N", "Ga", "N", "Ga", "N", "Al", "N", "Ga", "N", "Ga", "N", "Ga", "N", "Ga", "N", "Al", "N", "Al", "N", "Al", "N", "Ga", "N", "Al", "N", "Al", "N", "Al", "N", "Ga", "N", "Al", "N", "Ga", "N", "Al", "N", "Ga", "N", "Ga", "N", "Al", "N", "Al", "N", "Al", "N", "Al", "N", "Al", "N", "Al", "N", "Al", "N", "Al", "N", "Ga", "N", "Ga", "N", "Al", "N"], "positions_A": [[-0.002, 1.787, 1.276], [-0.003, 1.83, 3.174], [1.545, 0.9, 3.856], [1.513, 0.913, 0.612], [-0.001, 1.796, 6.455], [0.001, 1.753, 8.398], [1.548, 0.896, 9.023], [1.553, 0.899, 5.792], [-1.556, 4.478, 1.284], [-1.52, 4.456, 3.233], [0.002, 3.575, 3.859], [0.002, 3.544, 0.656], [-1.544, 4.475, 6.453], [-1.58, 4.498, 8.402], [0.006, 3.583, 9.019], [0.035, 3.598, 5.761], [3.104, 1.792, 1.258], [3.105, 1.794, 3.199], [4.658, 0.897, 3.867], [4.69, 0.911, 0.602], [3.104, 1.788, 6.479], [3.101, 1.787, 8.437], [4.657, 0.889, 9.01], [4.652, 0.859, 5.815], [1.554, 4.48, 1.285], [1.519, 4.459, 3.228], [3.099, 3.582, 3.881], [3.099, 3.588, 0.578], [1.545, 4.476, 6.447], [1.58, 4.498, 8.344], [3.096, 3.587, 8.996], [3.069, 3.597, 5.827], [-0.002, 1.787, 11.576], [-0.003, 1.83, 13.474], [1.545, 0.9, 14.156], [1.513, 0.913, 10.913], [-1.556, 4.478, 11.584], [-1.52, 4.456, 13.534], [0.002, 3.575, 14.159], [0.002, 3.544, 10.956], [3.104, 1.792, 11.558], [3.105, 1.794, 13.499], [4.658, 0.897, 14.168], [4.69, 0.911, 10.902], [1.554, 4.48, 11.586], [1.519, 4.459, 13.528], [3.099, 3.582, 14.182], [3.099, 3.588, 10.879], [0.004, 1.792, 16.732], [0.033, 1.812, 18.622], [1.553, 0.895, 19.239], [1.551, 0.893, 16.147], [0.008, 1.793, 21.748], [0.006, 1.79, 23.627], [1.551, 0.892, 24.315], [1.554, 0.895, 21.138], [-1.556, 4.474, 16.73], [-1.554, 4.476, 18.633], [-0.007, 3.581, 19.252], [-0.036, 3.563, 16.124], [-1.554, 4.478, 21.747], [-1.586, 4.461, 23.638], [-0.005, 3.582, 24.303], [-0.002, 3.583, 21.148], [3.099, 1.799, 16.718], [3.068, 1.815, 18.611], [4.65, 0.903, 19.26], [4.655, 0.934, 16.129], [3.094, 1.796, 21.762], [3.096, 1.83, 23.651], [4.653, 0.898, 24.3], [4.65, 0.896, 21.209], [1.558, 4.471, 16.726], [1.553, 4.438, 18.671], [3.108, 3.579, 19.254], [3.141, 3.563, 16.065], [1.553, 4.468, 21.76], [1.584, 4.455, 23.656], [3.106, 3.581, 24.297], [3.104, 3.58, 21.144], [0.004, 1.792, 26.861], [0.033, 1.812, 28.751], [1.553, 0.895, 29.368], [1.551, 0.893, 26.276], [-1.556, 4.474, 26.859], [-1.554, 4.476, 28.763], [-0.007, 3.581, 29.381], [-0.036, 3.563, 26.253], [3.099, 1.799, 26.847], [3.068, 1.815, 28.74], [4.65, 0.903, 29.389], [4.655, 0.934, 26.258], [1.558, 4.471, 26.855], [1.553, 4.438, 28.801], [3.108, 3.579, 29.383], [3.141, 3.563, 26.194]]}, "superlattice_after_relaxing": {"cell_A": [[6.204, 0.0, 0.0], [-3.102, 5.373, 0.0], [0.0, 0.0, 30.644]], "symbols": ["Al", "N", "Ga", "N", "Ga", "N", "Al", "N", "Ga", "N", "Al", "N", "Ga", "N", "Ga", "N", "Ga", "N", "Ga", "N", "Ga", "N", "Al", "N", "Ga", "N", "Ga", "N", "Al", "N", "Al", "N", "Al", "N", "Ga", "N", "Ga", "N", "Al", "N", "Ga", "N", "Ga", "N", "Ga", "N", "Ga", "N", "Al", "N", "Al", "N", "Al", "N", "Ga", "N", "Al", "N", "Al", "N", "Al", "N", "Ga", "N", "Al", "N", "Ga", "N", "Al", "N", "Ga", "N", "Ga", "N", "Al", "N", "Al", "N", "Al", "N", "Al", "N", "Al", "N", "Al", "N", "Al", "N", "Al", "N", "Ga", "N", "Ga", "N", "Al", "N"], "positions_A": [[0.007, 1.798, 1.285], [0.003, 1.835, 3.185], [1.545, 0.899, 3.869], [1.514, 0.913, 0.614], [-0.001, 1.797, 6.464], [0.001, 1.755, 8.409], [1.548, 0.898, 9.025], [1.553, 0.898, 5.807], [-1.546, 4.476, 1.284], [-1.515, 4.456, 3.24], [0.004, 3.577, 3.872], [-0.004, 3.54, 0.61], [-1.543, 4.475, 6.464], [-1.579, 4.499, 8.416], [0.008, 3.584, 9.029], [0.036, 3.6, 5.775], [3.095, 1.793, 1.282], [3.102, 1.795, 3.22], [4.661, 0.897, 3.869], [4.689, 0.916, 0.678], [3.106, 1.79, 6.483], [3.103, 1.789, 8.445], [4.657, 0.89, 9.015], [4.654, 0.859, 5.822], [1.546, 4.467, 1.284], [1.518, 4.455, 3.234], [3.101, 3.586, 3.887], [3.106, 3.583, 0.601], [1.547, 4.477, 6.453], [1.581, 4.499, 8.353], [3.096, 3.588, 9.003], [3.07, 3.6, 5.837], [-0.001, 1.786, 11.577], [0.0, 1.827, 13.475], [1.543, 0.899, 14.174], [1.513, 0.915, 10.915], [-1.556, 4.482, 11.585], [-1.52, 4.462, 13.533], [-0.006, 3.572, 14.156], [0.003, 3.546, 10.969], [3.102, 1.792, 11.56], [3.1, 1.79, 13.503], [4.659, 0.904, 14.172], [4.69, 0.911, 10.91], [1.555, 4.482, 11.598], [1.519, 4.46, 13.549], [3.106, 3.581, 14.181], [3.097, 3.59, 10.888], [0.002, 1.798, 16.721], [0.034, 1.815, 18.61], [1.551, 0.893, 19.234], [1.548, 0.894, 16.136], [0.007, 1.792, 21.746], [0.006, 1.79, 23.62], [1.552, 0.892, 24.307], [1.552, 0.894, 21.129], [-1.546, 4.474, 16.721], [-1.548, 4.475, 18.623], [-0.008, 3.58, 19.254], [-0.041, 3.556, 16.053], [-1.555, 4.477, 21.741], [-1.586, 4.46, 23.628], [-0.005, 3.583, 24.296], [-0.002, 3.582, 21.143], [3.096, 1.79, 16.727], [3.067, 1.809, 18.611], [4.652, 0.901, 19.256], [4.652, 0.936, 16.125], [3.094, 1.796, 21.753], [3.097, 1.83, 23.639], [4.652, 0.897, 24.295], [4.651, 0.895, 21.201], [1.539, 4.469, 16.72], [1.546, 4.436, 18.662], [3.108, 3.579, 19.241], [3.136, 3.561, 16.124], [1.554, 4.467, 21.755], [1.585, 4.454, 23.646], [3.107, 3.581, 24.29], [3.103, 3.58, 21.13], [0.005, 1.791, 26.847], [0.036, 1.811, 28.728], [1.548, 0.896, 29.36], [1.552, 0.892, 26.263], [-1.555, 4.475, 26.851], [-1.551, 4.477, 28.751], [-0.007, 3.576, 29.366], [-0.036, 3.563, 26.242], [3.099, 1.798, 26.842], [3.068, 1.813, 28.733], [4.657, 0.905, 29.38], [4.654, 0.934, 26.248], [1.558, 4.471, 26.849], [1.552, 4.439, 28.791], [3.11, 3.58, 29.367], [3.141, 3.562, 26.185]]}, "run_times": ["r²SCAN+rVV10 relaxation of a strained layer in VASP, 2 runs (32 atoms): 836 to 1,155 s each on 16 vCPUs (AMD EPYC).", "r²SCAN and HSE06 levels of a strained layer in VASP, 2 runs (32 atoms): 995 to 1,508 s each on 16 vCPUs (AMD EPYC).", "r²SCAN levels of a strained layer, without and with spin–orbit coupling, in VASP, 2 runs (32 atoms): 513 to 772 s each on 16 vCPUs (AMD EPYC).", "r²SCAN relaxation of the superlattice in VASP, 2 runs (96 atoms): 1,004 to 1,034 s each on 60 vCPUs (AMD EPYC)."]}